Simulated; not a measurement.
{"formula": "Na2CuH3", "space_group": "Cmce", "property": "point defect", "of": {"defect": "Na on Cu's site"}, "method": {"name": "r²SCAN supercell at one k-point, searched from several starting structures in PBEsol, corrected for its size, and set against HSE06's band edges", "program": "VASP 6.6.1, with our DFT code for the band edges and the permittivity, and pydefect 0.10.1 for the correction"}, "notes": ["Charges from +2 to −2 were calculated, in a supercell of 96 atoms whose images lie 10.1 Å apart. There, at one mean-value k-point, away from Γ, VASP relaxed 19 defect structures with PBEsol, and then, with r²SCAN, the best at each charge that the defect held. A relaxation stops, often at its first step in the second functional, once it is predicted to gain under 4 meV more in the first or 8 meV in the second, and that gain is counted. One that runs out of steps may have up to 50 meV left. The size correction (after Kumagai and Oba) uses a static permittivity of 9.9 to 12.4 by axis.", "The remaining notes are on the crystal's structure and ground state.", "The gap in r²SCAN is typically 20 to 30% too narrow, by our tests."], "caution": "Some of these results are doubtful; see the notes after them.", "structure": {"cell": {"a": 5.058, "b": 9.865, "c": 11.423}, "sites": [["Na", "8f", 0, 0.0472, 0.1527], ["Na", "8f", 0, 0.1508, 0.5708], ["Cu", "8f", 0, 0.2462, 0.3298], ["H", "8e", 0.25, 0.303, 0.25], ["H", "8f", 0, 0.0868, 0.366], ["H", "8f", 0, 0.1553, 0.9456]], "relaxed_in": "r²SCAN", "starting_structure": "a guess, made by putting other elements into another crystal's structure, and relaxing or resizing it with learned potentials"}, "values": {"host_band_gap_eV": 3.65, "stable_charges": [2, 0, -1], "transition_levels": [{"charges": "+2/0", "above_valence_band_eV": 0.48, "below_conduction_band_eV": 3.17}, {"charges": "0/-1", "above_valence_band_eV": 3.56, "below_conduction_band_eV": 0.08}], "formation_energy_with_fermi_level_at_valence_band_top_eV": {"+2": -0.03, "0": 0.93, "-1": 4.5, "-2": 8.3}, "formation_energy_with_fermi_level_in_mid_gap_eV": 0.93, "growth_for_these_energies": {"chemical_potentials_from_elements_at_0_K_eV": {"Na": -0.38, "Cu": 0.0}, "in_equilibrium_with": ["elemental Cu", "solid NaH from the Materials Project"]}, "unpaired_electrons": {"+2": 0, "0": 0, "-1": 1}}, "ground_state": {"method": "r²SCAN", "program": "our DFT code", "energy_above_hull_meV_per_atom": 0, "magnetic_order": "none"}, "notes_on_the_results": {"notes": ["Aligned by the mean electrostatic potential, HSE06's valence-band top lies 0.68 eV below r²SCAN's, and its conduction-band bottom 0.06 eV above r²SCAN's, whose gap is 2.90 eV with the supercell's settings. Unless it is said below, a deep level stays put while those edges move, so its depth changes by that edge's shift.", "The level (+2/0) takes more than one electron at once (negative U), and there the charge +1 lies 0.24 eV higher with its hole self-trapped (and its self-interaction taken out).", "At a charge of 0, it has 4 H at 2.01 to 2.07 Å, where Cu had 4 H at 1.63 to 1.66 Å. At a charge of −1, with one unpaired electron and 49% of the atoms' spin on one Cu and three Na, it has 4 H at 2.11 to 2.18 Å, where Cu had 4 H at 1.63 to 1.66 Å, and lies 0.3 Å off the site, and one H atom has moved 1.1 Å off its site. At a charge of +2, it has 5 H at 2.12 to 2.41 Å, where Cu had 4 H at 1.63 to 1.66 Å, and lies 0.5 Å off the site, and one H atom has moved 2.8 Å off its site, and two H have formed a bond of 0.80 Å.", "By these energies the crystal can't form from H₂ at 1000 K and 1 bar (−0.71 eV for H), so the growth that needs the least of that gas is taken, whether or not it is the best.", "The following capture's numbers are only for information, and aren't settled, since one of its two states is never stable. At a charge of +1 the defect can capture an electron from the conduction-band bottom, which frees 3.41 eV. The atoms then move, by 2.0 amu^½ Å in mass-weighted distance, and give 0.49 eV to phonons, so the emission peaks at 2.91 eV. Of that relaxation, 0.29 eV is the correction for the cell's size, mostly for the ions' polarisation beyond it. The motion and its forces are only those within the cell. By the forces that set off that motion, the phonons' mean energy is 69 meV, and so the Huang–Rhys factor is 7.1. That makes the band 0.44 eV wide at half its height in the cold, and 0.47 eV at 300 K. The two states' parabolas cross 4.3 eV up, which is the classical barrier to capture without light. Any error in HSE06's gap passes into these energies. This capture is at the level (+1/0), 0.24 eV above the valence-band top and 3.41 eV below the conduction-band bottom. That isn't among the levels above, since the state at a charge of +1 misses being stable by 0.24 eV where it comes nearest. In that state the hole traps itself. 32% of its orbital is on one Cu, with 41% in all on two more Cu nearby. The first Cu's 4 bonds to H, of 1.64 Å, shorten by 0.01 Å.", "With the Fermi level at the valence-band top, the formation energy is 0.69 eV at a charge of +1. By these runs that charge is never stable.", "With the Fermi level less than 0.02 eV above the valence-band top its energy is below zero, so it would form until it had pushed the Fermi level back. The supercell's shape and volume were held, and the strain around this Na reaches its images, so the formation energies may be too high or too low.", "The level (+2/0) lies inside r²SCAN's own valence band, and would leave the gap if it moved with that edge to HSE06's. The level (0/−1) lies so near the conduction-band bottom that the charge −1 may not be stable. By this method, but for the move of the valence-band top to HSE06's, the last hole at a charge of +2 is bound hardly more deeply, if at all, than one that traps itself in the perfect crystal, which gains perhaps 0.16 eV with its self-interaction avoided. So it may belong or pass to the host, and that charge may not be stable. An electron that might trap itself beside it wasn't sought. This Na has no valence electron left to give once the defect's charge is 0, so at +2 the further holes are on the host's atoms. Only the nearest neighbours are listed, so longer bonds may be left out. HSE06 often makes so wide a gap too narrow, by a few tenths of an eV or, in the widest, by over 2 eV, so levels may lie further from one edge or both than is given, and one just inside the true gap may be missed. The edges' error also passes into the formation energies of charged states, and of those with a shallow or localised carrier.", "The remaining notes are on the crystal's structure and ground state.", "Learned potentials relaxed some other structures of this formula and put them higher, and DFT didn't calculate them, so one may still be lower."], "on_the_method": {"known_error": "This sort of defect wasn't checked systematically, but donors' levels deeper than 0.1 eV were 0.4 eV from measured ones on average, and anion vacancies' 0.6 eV; formation energies were 0.5 eV off for Schottky and Frenkel pairs, nearly all in halides, and a like calculation of neutral oxygen vacancies was 0.8 eV off."}}, "run_times": {"this_property": ["Our DFT code, r²SCAN single point (24 atoms, 30 k-points): 9 s on 4 vCPUs (Intel Xeon).", "Our DFT code, HSE06 single point with band energies (24 atoms, 30 k-points, bands at 2 k-points): 54 s on 16 vCPUs (AMD EPYC).", "Our DFT code, r²SCAN single point with band energies (24 atoms, 108 k-points, bands at 4 k-points): 18 s on 4 vCPUs (Intel Xeon).", "Our DFT code, r²SCAN DFPT Γ-point phonons, permittivity and Born charges with their ground state (24 atoms, 81 k-points, further k-points of its own for the field's response): 84 s on 16 vCPUs (Intel Xeon).", "pydefect, finite-size charge corrections, 22 runs: 2 to 4 s each on 4 vCPUs (AMD EPYC), summing to 51 s.", "Its runs, timed or not, include those on the perfect crystal, and any on an element, but not those behind its hull of competing phases."]}}